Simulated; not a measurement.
{"formula": "BaZrPt", "space_group": "P4/nmm", "property": "relaxed structure and formation energy", "method": {"name": "r²SCAN", "program": "dft", "known_error": "On alloys and other crystals with few anions or none in our tests, it missed measured formation enthalpies by 0.05 eV per atom and volumes by 1.5% on average. Its competing phases and elements may have used any of our builds. Put on one zero, their energies agreed within 0.13 meV per atom in nine of ten, but about one magnetic run in fifty ended in another state."}, "notes": ["A learned potential took the relaxation's first steps, and DFT finished it. No distortion of lower symmetry was looked for, except any that an order of spins or orbitals brings, so the crystal may be unstable against one.", "The values with spin–orbit coupling rest on a further run, with no atom moved. All the others leave it out.", "The hull is built from a list of measured and predicted phases of these elements, in the same method. Most of those were relaxed by a learned potential and then loosely by DFT, which in a few left the potential's cell as it was.", "In our tests the cohesive energies of 22 transition metals missed by 0.4 eV per atom on average, and a compound carries its elements' errors in proportion.", "The states at the Fermi level are averaged over about 0.1 eV.", "Our list of phases has no other structure of this formula, so none was compared."], "structure": {"origin_choice": 2, "cell": {"a": 4.822, "c": 7.442}, "sites": [["Ba", "2c", 0.25, 0.25, 0.3759], ["Zr", "2a", 0.75, 0.25, 0], ["Pt", "2c", 0.25, 0.25, 0.8356]], "relaxed_in": "r²SCAN", "before_relaxation": {"source": "a calculated one from the Alexandria database", "space_group": "P4/nmm", "origin_choice": 2, "cell": {"a": 4.845, "c": 7.502}, "sites": [["Ba", "2c", 0.25, 0.25, 0.3723], ["Zr", "2a", 0.75, 0.25, 0], ["Pt", "2c", 0.25, 0.25, 0.8344]]}}, "values": {"formation_energy_eV_per_atom": -0.752, "energy_above_hull_meV_per_atom": 53, "cohesive_energy_eV_per_atom": 5.22, "band_gap_eV": 0.0, "states_at_fermi_level_per_eV_per_atom": 0.92, "unenhanced_sommerfeld_coefficient_mJ_per_K2_per_mol_of_atoms": 2.16, "density_g_per_cm3": 8.13, "volume_Å3_per_atom": 28.84, "magnetic_order": "none", "formation_energy_with_spin_orbit_eV_per_atom": -0.75, "band_gap_with_spin_orbit_eV": 0.0, "states_at_fermi_level_with_spin_orbit_per_eV_per_atom": 0.89, "dimensions_of_bonding": 3, "is_polar": false, "nearest_neighbours_Å": {"Zr–Pt": 2.7, "Ba–Pt": 3.42}, "neighbours": {"Ba": "5 Pt (1 at 3.42 and 4 at 3.76 Å), 4 Zr at 3.69 Å and 4 Ba at 3.88 Å", "Zr": "4 Pt at 2.70 Å, 4 Zr at 3.41 Å and 4 Ba at 3.69 Å", "Pt": "4 Zr at 2.70 Å and 5 Ba (1 at 3.42 and 4 at 3.76 Å)"}, "lowest_mixture_of_other_formulas": [{"formula": "ZrPt", "space_group": "Cmcm", "share_of_atoms": 0.667, "formation_energy_eV_per_atom": -1.207, "structure_is_from": "the Materials Project"}, {"formula": "Ba", "share_of_atoms": 0.333}], "energy_above_that_mixture_meV_per_atom": 53}, "notes_on_the_results": {"notes": ["The formation energy is relative to bcc Ba, ω-Zr (lower in r²SCAN than its usual form) and fcc Pt.", "No lower state came from starting with parallel or opposed spins."]}, "run_times": {"relaxation_and_ground_state": ["The learned potential PET-MAD, first guess at the structure, which DFT may not use (6 atoms): 11 s on 4 vCPUs (Intel Xeon).", "r²SCAN single point, 17 runs: from 8 s (6 atoms, 192 k-points, light settings) to 46 s (12 atoms, 96 k-points, spin-polarised, light settings) on 4 vCPUs (Intel Xeon), summing to 6.2 min.", "r²SCAN single point (12 atoms, 128 k-points, spin-polarised, light settings): 30 s on 16 vCPUs (Intel Xeon).", "r²SCAN relaxation (6 atoms, 216 k-points, 5 steps): 21 s on 4 vCPUs (Intel Xeon).", "r²SCAN single point with band energies (6 atoms, 256 k-points, bands at 144 k-points): 18 s on 4 vCPUs (Intel Xeon).", "r²SCAN single point with density of states (6 atoms, 108 k-points, 864-point k-mesh for the density of states): 24 s on 4 vCPUs (Intel Xeon).", "r²SCAN+SOC single point with density of states (6 atoms, 108 k-points, 864-point k-mesh for the density of states): 25 s on 16 vCPUs (Intel Xeon).", "Together these used 44 vCPU-minutes."]}}